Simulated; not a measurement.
{"formula": "Na3AlCr2Se6", "space_group": "C2/m", "property": "refractive index and optical absorption", "method": {"name": "r²SCAN by independent particles, moved to HSE06's gap, without excitons, local fields, phonons or spin–orbit coupling", "program": "dft", "known_error": "We have no test on magnets, and in our tests on 54 other crystals with direct gaps over 1.2 eV, it missed the refractive index measured below the gap by 3% on average."}, "notes": ["In a magnet one shift for all transitions is crude, and those within an ion's own shell, which colour many such crystals, are missing.", "HSE06 can open a false gap in a magnetic chalcogenide, pnictide or intermetallic compound of V, Cr, Fe, Co or Ni that is really a metal, or make a real gap far too wide: in one of our tests three times the measured one.", "The onsets share the error of HSE06's gap. In our tests on 44 magnetic insulators of 3d metals, HSE06 missed the measured gap, mostly an edge of absorption, by 0.7 eV on average, and was usually too wide.", "The remaining notes are on the crystal's structure and ground state.", "r²SCAN can choose the wrong magnetic order, or give one to a crystal that really has none."], "caution": "Some of these results are doubtful; see the notes after them.", "structure": {"cell": {"a": 6.504, "b": 11.264, "c": 7.142, "beta": 107.65}, "sites": [["Na", "2a", 0, 0, 0], ["Na", "4g", 0, 0.3323, 0], ["Al", "2d", 0, 0.5, 0.5], ["Cr", "4h", 0, 0.1666, 0.5], ["Se", "4i", 0.2343, 0, 0.7033], ["Se", "8j", 0.2343, 0.3332, 0.7029]], "relaxed_in": "r²SCAN", "starting_structure": "a calculated one from the Alexandria database"}, "values": {"refractive_index_at_long_wavelengths": 2.68, "electronic_permittivity": 7.19, "refractive_index_at_589_nm": 3.2, "refractive_index_at_589_nm_by_polarisation": {"perpendicular to the ab plane": 2.81, "along a": 3.37, "along b": 3.38}, "birefringence_at_long_wavelengths": 0.273, "birefringence_at_589_nm": 0.568, "abbe_number": null, "onset_of_direct_absorption_at_1_per_μm_eV": 2.08, "onset_above_band_gap_eV": 0.31, "onset_of_direct_absorption_at_10_per_μm_eV": 2.45, "direct_absorption_at_589_nm_per_μm": 1.2, "efficiency_of_an_ideal_solar_cell_0.5_μm_thick_by_direct_absorption_percent": 17.1}, "ground_state": {"method": "r²SCAN", "program": "dft", "energy_above_hull_meV_per_atom": 15, "magnetic_order": "ferromagnetic", "kind_of_order_is_decided_in_this_method": false}, "notes_on_the_results": {"notes": ["Every transition is moved up by 0.46 eV, which makes the least direct gap 1.99 eV, as in HSE06. The band gap in HSE06 is 1.77 eV, and without phonons nothing is absorbed between the two.", "The transition across r²SCAN's least direct gap, at Γ, is forbidden or nearly so: its Kane energy 2|p|²/m is under 0.01 eV. The first transition at that point whose mean Kane energy is 1 eV or more lies 0.66 eV higher.", "Some polarisation reaches 1 per μm at 2.05 eV, and at 2.27 eV all of them do, a spread of 0.22 eV. The first polarisation lies at 9° from a and the last at 30° from c, 86° apart.", "Up to 9 eV, the mean ε₂, smoothed by 0.1 eV, has peaks of 7.2 at 2.8 eV, 8.9 at 4.5 eV and 7.1 at 8.0 eV.", "Light of 589 nm lies above the direct gap, so the index there is the real part of a complex one, which we haven't tested and which can change fast with the wavelength. The mean index rises by 0.5429 from 656 to 486 nm, for an Abbe number of 4.1, which doesn't count, since the crystal absorbs at or near those wavelengths.", "Sunlight (AM1.5G) offers 20.5 mA/cm² above the band gap of 1.77 eV, of which a film 500 nm thick on a mirror, with no reflection at its front, absorbs 12.7 by direct transitions. With only the radiative loss of a perfect absorber with that gap, a film's efficiency would be 17.1%.", "The remaining notes are on the crystal's structure and ground state.", "The magnetic order is undecided, since the lowest states are too close to rank with confidence.", "The gap depends on the order: in r²SCAN and on the same k-points, another state, with opposed spins and no net moment, has a gap that is 0.11 eV wider.", "Without a U, the gap in r²SCAN of a compound with moments on an open d shell can be several times too narrow."]}, "run_times": {"this_property": ["HSE06 single point with band energies (12 atoms, 30 k-points, bands at 10 k-points, spin-polarised): 44 s on 16 vCPUs (Intel Xeon).", "PBEsol+U single point (12 atoms, 18 k-points, spin-polarised): 6 s on 4 vCPUs (Intel Xeon).", "HSE06 single point (12 atoms, 30 k-points, spin-polarised): 37 s on 16 vCPUs (Intel Xeon).", "r²SCAN single point with independent-particle optics (12 atoms, 192 k-points, 138 bands, k·p interpolation between the k-points, spin-polarised): 68 s on 16 vCPUs (Intel Xeon).", "r²SCAN single point with independent-particle optics (12 atoms, 192 k-points, 1 k-point for the optics, 30 empty bands, spin-polarised): 63 s on 16 vCPUs (Intel Xeon).", "Together these used 57 vCPU-minutes."]}}